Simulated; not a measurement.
{"formula": "V2Rh9Ir", "space_group": "P4/mmm", "property": "Bader charges", "method": {"name": "r²SCAN, with Bader's analysis of the density", "program": "our DFT code", "known_error": "In our tests on over 100 crystals, our DFT code's and VASP's mean charges of an element differed by 0.01 e in the median, and by about 0.3 e at most, in perchlorates, where our DFT code's match a calculation with all the electrons."}, "notes": ["Sites are numbered by element in the order of the structure's list, and are given only where an element's atoms differ by 0.05 e or more.", "A Bader charge is not an oxidation state: in a salt it's usually smaller, and in an alloy it also counts how the atoms share the space.", "Our own script averages the atoms' charges, and gives any maximum of the density on a bond between two like atoms of a non-metal or metalloid to those atoms.", "Electrons between the atoms, as in an electride, count as an atom's unless the density has a maximum there.", "The values leave out spin–orbit coupling."], "values": {"mean_charges_e": {"V": 1.29, "Rh": -0.27, "Ir": -0.18}, "charges_of_unlike_sites_e": {"Rh1": 0.02, "Rh2": -0.43, "Rh3": -0.39, "Rh4": -0.19}, "mean_basin_volumes_Å3": {"V": 9.1, "Rh": 14.4, "Ir": 15.4}}, "structure": {"cell": {"a": 3.785, "c": 11.377}, "sites": [["V", "2g", 0, 0, 0.335], ["Rh", "1c", 0.5, 0.5, 0], ["Rh", "2e", 0, 0.5, 0.5], ["Rh", "2h", 0.5, 0.5, 0.3346], ["Rh", "4i", 0, 0.5, 0.1703], ["Ir", "1a", 0, 0, 0]], "relaxed_in": "r²SCAN", "starting_structure": "a calculated one from the Alexandria database"}, "ground_state": {"method": "r²SCAN", "program": "our DFT code", "energy_above_hull_meV_per_atom": 42, "magnetic_order": "none"}, "run_times": {"this_property": ["Our DFT code, r²SCAN single point with Bader charges (12 atoms, 486 k-points): 59 s on 4 vCPUs (Intel Xeon)."]}}